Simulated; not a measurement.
{"formula": "La2MgRh5B2", "space_group": "P4/mbm", "property": "optical response and colour of a metal", "method": {"name": "r²SCAN", "program": "dft", "known_error": "In our tests on 21 metals, its reflectance near 633 nm missed the measured one by 4 percentage points in the median, but by 19 to 28 in copper, TiN and AuAl₂, and in an earlier test by 38 in VN."}, "notes": ["The spectrum is that of independent particles, without local fields or spin–orbit coupling. The free electrons' damping isn't calculated, but taken as 0.1 eV. The transitions between bands are smeared by 0.1 eV, and their lifetimes, which would smooth peaks and dips, are left out.", "A reflectance is a flat surface's at normal incidence, and the colour is that of its mirror reflection in daylight. They and ε are means over polarisations. The film is free-standing and has that mean ε, and the sunlight is AM1.5G. The sphere is far smaller than the wavelength, and a value for a range is a mean over photon energy.", "r²SCAN misplaces the f levels of La, so the transitions from or to them are unreliable.", "The lowest plasmon is taken as the first energy at which ε₁ rises through zero with an ε₂ under 2, or under 5 if that zero is sharp. The strongest peak of energy loss can lie far higher. Over 8 eV ε₁ often grazes zero, so the plasmon can be many eV wide, and another zero could have counted. Its energy hasn't been tested against measurement."], "structure": {"cell": {"a": 9.882, "c": 3.215}, "sites": [["La", "4g", 0.1775, 0.6775, 0], ["Mg", "2a", 0, 0, 0], ["Rh", "2c", 0, 0.5, 0.5], ["Rh", "8j", 0.0699, 0.2314, 0.5], ["B", "4g", 0.3798, 0.8798, 0]], "relaxed_in": "r²SCAN", "starting_structure": "a calculated one from the Alexandria database"}, "values": {"unscreened_plasma_energy_of_free_electrons_eV": 3.96, "least_unscreened_plasma_energy_over_polarisations_eV": 3.43, "polarisation_of_plasmon_and_onset": "along c", "lowest_plasmon_eV": 12.7, "interband_onset_eV": null, "reflectance_percent": {"450 nm": 44, "550 nm": 44, "633 nm": 46, "650 nm": 47}, "permittivity_at_633_nm": {"ε1": 3.0, "ε2": 16}, "interband_ε2": {"0.5 eV": 85, "0.75 eV": 37, "1 eV": 22, "1.25 eV": 17, "1.5 eV": 15, "2 eV": 15, "3 eV": 12, "5 eV": 11}, "colour_CIELAB": {"L*": 73, "a*": 1, "b*": 1, "C*": 1}, "sunlight_absorbed_by_an_opaque_piece_percent": 46, "daylight_through_a_10_nm_film_percent": 30, "width_of_hyperbolic_range_eV": 0.0, "absorption_of_a_small_sphere_in_water_um2_per_um3": {"400 to 700 nm": 15, "700 to 1350 nm": 7.3}, "mean_interband_ε2_from_800_to_2500_nm": 30}, "ground_state": {"method": "r²SCAN", "program": "dft", "energy_above_hull_meV_per_atom": 55, "magnetic_order": "none"}, "notes_on_the_results": {"notes": ["The free electrons' plasma energy is 3.96 eV (3.4 across c and 4.8 along c). The plasmon is given for light polarised along c, where the crystal conducts best. That polarisation's ε₁ first rises through zero at 1.91 eV, but with an ε₂ of 10 that is too damped to count as a plasmon. The lowest zero that is sharp, or has little loss, is the plasmon at 12.70 eV.", "For light polarised along c, the ε₂ of the transitions between bands is already over 1 at 0.3 eV, the lowest energy that is looked at, so no onset is given. A clear window, in which it stays under 1 just above the plasmon, is looked for only where the plasmon lies under 5 eV.", "At 633 nm, depending on the polarisation, it reflects 49% across c and 41% along c, a contrast of 8 points.", "The absorption of a small sphere of it in water has no strong, clear peak between 0.5 and 5 eV, but rises to 44 μm² per μm³ by 5 eV. The sphere's plasmon needs ε₁ near −3.5 and a small ε₂.", "From 1.35 eV to 1.91 eV, ε₁ is negative for one polarisation and positive for another, and that is the widest of several such stretches. But to count as hyperbolic it has to be larger in size than ε₂ in both, and no such range is 0.05 eV wide. Within that stretch it comes nearest at 1.60 eV, where ε is 6.5 + 17i across c and −7.2 + 12i along c."]}, "run_times": {"this_property": ["r²SCAN single point with independent-particle optics (20 atoms, 224 k-points, 112-point k-mesh for the optics, 322 bands, k·p interpolation between the k-points): 6.5 min on 4 vCPUs (Intel Xeon)."]}}